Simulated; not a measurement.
{"formula": "Tl6PaCl12", "space_group": "R-3", "property": "Bader charges", "method": {"name": "r²SCAN+rVV10, with Bader's analysis of the density", "program": "our DFT code", "known_error": "In our tests on over 100 crystals, our DFT code's and VASP's mean charges of an element differed by 0.01 e in the median, and by about 0.3 e at most, in perchlorates, where our DFT code's match a calculation with all the electrons."}, "notes": ["A Bader charge is not an oxidation state: in a salt it's usually smaller, and in an alloy it also counts how the atoms share the space.", "Our own script averages the atoms' charges, and gives any maximum of the density on a bond between two like atoms of a non-metal or metalloid to those atoms.", "Electrons between the atoms, as in an electride, count as an atom's unless the density has a maximum there.", "The values leave out spin–orbit coupling.", "The remaining notes are on the crystal's structure and ground state.", "Few compounds of Pa have been made, so a missing competing phase is likelier than usual.", "Without a U, r²SCAN+rVV10 can turn an insulating oxide or halide with moments into a metal.", "r²SCAN+rVV10 can give a metal moments that are too large, or that the real one lacks, and can choose the wrong order."], "caution": "The crystal's structure or ground state is in some doubt; see the notes after the results.", "values": {"mean_charges_e": {"Tl": 0.78, "Pa": 2.66, "Cl": -0.61}, "mean_basin_volumes_Å3": {"Tl": 31.3, "Pa": 17.7, "Cl": 32.7}}, "structure": {"cell": {"a": 13.207, "c": 12.171}, "sites": [["Tl", "18f", 0.0375, 0.2605, 0.6203], ["Pa", "3a", 0, 0, 0], ["Cl", "18f", 0.0333, 0.2066, 0.3791], ["Cl", "18f", 0.0676, 0.1826, 0.8816]], "relaxed_in": "r²SCAN+rVV10", "starting_structure": "a calculated one from the Alexandria database"}, "ground_state": {"method": "r²SCAN+rVV10", "program": "our DFT code", "energy_above_hull_meV_per_atom": 89, "magnetic_order": "ferromagnetic", "kind_of_order_is_decided_in_this_method": false}, "notes_on_the_results": {"notes": ["The basins leave out 2% of the cell, where the density is under 0.001 electrons per bohr³.", "The remaining notes are on the crystal's structure and ground state.", "The magnetic order is undecided, since the lowest states are too close to rank with confidence.", "The ground state's Fermi level lies less than 0.1 eV below a gap of about 1.1 eV, with 1 hole between them for every 19 atoms."]}, "run_times": {"this_property": ["Our DFT code, r²SCAN+rVV10 single point with Bader charges (19 atoms, 160 k-points, spin-polarised): 92 s on 16 vCPUs (Intel Xeon)."]}}